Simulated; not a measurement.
{"formula": "Ca2OsH6", "space_group": "Fm-3m", "property": "lattice thermal conductivity", "of": {"temperature_K": 600}, "method": {"name": "the phonons' Boltzmann equation with three-phonon, four-phonon and isotope scattering, and wave-like tunnelling between branches, on forces from r²SCAN", "program": "The DFT code, phono3py 4.13 and FourPhonon 1.3, with our own scripts for the force constants", "known_error": "In our tests near 300 K, some in PBEsol, crystals that were too anharmonic for this method or had imaginary modes came out at 0.3 to 4 times the measured value."}, "notes": ["The crystal is taken as perfectly ordered, and any mixing of its elements on one kind of site, as in a solid solution, would usually lower the conductivity, and greatly if their masses differ widely.", "Wavevectors q are in the reciprocal axes of the conventional cell.", "The values leave out spin–orbit coupling.", "The remaining notes are on the crystal's structure and ground state.", "The gap in r²SCAN is typically 20 to 30% too narrow, by our tests.", "With spin–orbit coupling a gap in r²SCAN is usually too narrow, so it needn't be nearer the real one than the gap without."], "caution": "Some of these results are doubtful; see the notes after them.", "values": {"conductivity_W_per_m_K": null}, "structure": {"cell": {"a": 7.212}, "sites": [["Ca", "8c", 0.25, 0.25, 0.25], ["Os", "4a", 0, 0, 0], ["H", "24e", 0.2375, 0, 0]], "relaxed_in": "r²SCAN", "starting_structure": "a calculated one from the Materials Project"}, "ground_state": {"method": "r²SCAN", "program": "dft", "energy_above_hull_meV_per_atom": 0, "magnetic_order": "none"}, "notes_on_the_results": {"notes": ["The conductivity isn't settled, since the calculation gives its phonons a mean width of 13.9% of their frequencies, which is too wide for the method, whose limit is 8%. That width may be the method's error, since the crystal has stiff bonds, with phonons up to 1964 cm⁻¹, and where such bonds swing, as in a molecular ion, this method can overstate four-phonon scattering. Without four-phonon scattering, whose calculated rates are unsure once they are so high, the mean width would be 1.6%. The fitted force constants give no imaginary phonon.", "The solution itself came to 6.14 W/(m K), as a mean over directions. That and the figures below may be far off, and count as no values. In our tests, crystals that were too anharmonic mostly came out at 0.4 to 0.9 times their measured conductivities, but CuI at 4 times. The force constants were fitted to the forces in 56 randomly displaced supercells, with Born charges found by perturbation theory with r²SCAN.", "The heat capacity is 2.88 MJ/(m³ K). In displacements as large as classical thermal motion's, the cubic forces are 26% of the harmonic ones. The strongest bonds set that figure, which says little of a loosely held atom. Over all the modes, most of which carry little heat, the phonons' widths are on average 13.9% of their frequencies, and would be 1.6% without four-phonon scattering. Four-phonon collisions make 20% of the scattering of those that carry the heat.", "Half of the heat is carried by phonons below 82 cm⁻¹, and nine tenths below 178, in a spectrum that reaches 1964 and whose widest gap runs from 878 to 1659. Half is carried by free paths of over 15 nm, in modes that hold 2.7% of the heat capacity. Half is carried by phonons that are faster than 2.6 km/s, and half by those that live longer than 5.9 ps. These medians follow whichever modes still carry the heat, so more scattering can raise them.", "By frequency, 15% of the heat is carried below 40 cm⁻¹, and from there, in steps of 20 cm⁻¹, the shares are 16, 17, 18, 10, 4, 4, 7 and 6%, with 4% above 200. By branch, counted from the lowest at each wavevector, the first 6 carry 21, 31, 28, 2, 4 and 8%, and the other 21 together 6%.", "These are the 8 modes with the largest shares of the heat on this mesh of 1,331 wavevectors, each with its number of equivalent wavevectors, its frequency, speed and lifetime, and their joint share: branch 3 at q = (3/11, 1/11, 1/11), ×24, 68 cm⁻¹, 4.4 km/s, 12 ps, 4.5%; branch 3 at q = (2/11, 0, 0), ×6, 43 cm⁻¹, 4.9 km/s, 24 ps, 3.5%; branch 2 at q = (1/11, 1/11, 1/11), ×8, 23 cm⁻¹, 3.1 km/s, 44 ps, 3.4%; branch 1 at q = (1/11, 1/11, 1/11), ×8, 23 cm⁻¹, 3.1 km/s, 44 ps, 3.4%; branch 3 at q = (1/11, 1/11, 1/11), ×8, 36 cm⁻¹, 4.8 km/s, 15 ps, 3.0%; branch 2 at q = (3/11, 3/11, 1/11), ×24, 55 cm⁻¹, 2.6 km/s, 24 ps, 2.7%; branch 2 at q = (2/11, 2/11, 0), ×12, 38 cm⁻¹, 3.0 km/s, 28 ps, 2.5%; branch 3 at q = (2/11, 2/11, 0), ×12, 57 cm⁻¹, 4.5 km/s, 11 ps, 2.2%. The modes nearest Γ also stand for the longer waves that the mesh misses, so their shares, and those of the lowest frequencies, depend on the mesh. The four-phonon rates are sampled at random, so the lifetime and share of a mode that is scattered mostly that way can be far off.", "It would be 57% higher without four-phonon scattering, 2% higher with one isotope of each element, and 2% lower by relaxation times, which treat every collision as resisting the flow. The rise without four-phonon scattering is more than those collisions' share suggests, partly since it rests on modes with little other scattering, which are sampled coarsely. Tunnelling between modes gives 8% of it, or 0.47 W/(m K), which is left out of the shares of the heat above. Our own correction for the longest sound waves, which phono3py's mesh samples poorly, gives 8% of the conductivity. In grains of 100 nm, whose walls scatter every phonon, it is 4.90 W/(m K), or 80% as much. That includes 0.47 W/(m K) of tunnelling, which was calculated again with the walls' scattering added to the modes' widths. Of the heat in those grains, tunnelling aside, half is carried below 91 cm⁻¹ and nine tenths below 182, and the lowest three branches carry 74%. Tunnelling isn't calculated again for the mean values without four-phonon scattering and with one isotope of each element, but is held at 0.47 W/(m K).", "By the fitted force constants, the lowest optical mode at Γ is 171 cm⁻¹, with 71% of its kinetic energy on Ca and 29% on Os; and the lowest mode of the waves that double the cell, at L, is 84 cm⁻¹, moving the atoms mostly across the wavevector, with 87% of its kinetic energy on Os and 11% on Ca. A mode can be low because its atoms are heavy, so these shares needn't show which atom is held most loosely.", "At 600 K its phonons are strongly damped. Heat then also shifts their frequencies, which is left out, and can change the value by a third or more. The widths and the four-phonon share may be too high, and the conductivity too low, since the crystal has stiff bonds, with phonons up to 1964 cm⁻¹, and where such bonds swing, as in a molecular ion, this method can overstate four-phonon scattering. Hydrogen's zero-point motion is large, and its effect on the force constants is left out. In our test, r²SCAN gave LiH 1.5 times its measured conductivity, and NaH 3 times a pressed pellet's.", "A separate calculation of its harmonic spectrum, by frozen waves, found no imaginary mode at its own wavevectors."]}, "run_times": {"this_property": ["Drawing of randomly displaced supercells: 1 s on 4 vCPUs (AMD EPYC).", "r²SCAN single point, 36 runs: from 11 s (27 atoms, 24 k-points) to 31 s (45 atoms, 12 k-points) on 4 vCPUs (Intel Xeon), summing to 13 min.", "r²SCAN single point, 24 runs: from 3 s (45 atoms, 16 k-points) to 17 s (45 atoms, 36 k-points) on 16 vCPUs, summing to 3.7 min.", "r²SCAN DFPT permittivity and Born charges with their ground state (9 atoms, 5×5×5 k-mesh, further k-points of its own for the field's response): 12 s on 4 vCPUs (Intel Xeon).", "phono3py and FourPhonon, phonon Boltzmann transport with three-phonon scattering and randomly sampled four-phonon processes, after a fit of force constants to given forces (9 atoms, 1,331 three-phonon q-points): 56 s on 16 vCPUs (AMD EPYC).", "Together these used 2.1 vCPU-hours."]}}